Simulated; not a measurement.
{"formula": "NaAcPo2", "space_group": "R-3m", "property": "spin–orbit splittings at the band edges", "method": {"name": "r²SCAN with spin–orbit coupling", "program": "dft", "known_error": "In our tests on 11 semiconductors with no atom heavier than tellurium, r²SCAN's split-off energies were typically 5% under the measured ones (in Carrier and Wei, arXiv:cond-mat/0403409), while its gaps are usually too narrow, and its spin splittings have had only one test against measurement (Sakano et al., arXiv:1205.3005)."}, "notes": ["The bands, and so the gap, were made self-consistent with spin–orbit coupling, with no atom moved.", "The crystal has an inversion, which with time reversal keeps every level twofold, so no band's spins are split.", "Coordinates of k are in the reciprocal axes of the conventional cell.", "The remaining notes are on the crystal's structure and ground state.", "Nearly all the compounds of Po from which the hull is built are copies of like elements' compounds, so a missing competing phase is likelier than usual.", "Without spin–orbit coupling, the gap in r²SCAN+rVV10 of a compound of Pb, Bi or Po can be far wider than the real one, as it is in PbTe and Bi₂Te₃.", "With spin–orbit coupling a gap in r²SCAN+rVV10 is usually too narrow, so it needn't be nearer the real one than the gap without."], "caution": "The crystal's structure or ground state is in some doubt; see the notes after the results.", "values": {"r²SCAN_gap_without_the_coupling_eV": 1.72, "r²SCAN_gap_with_the_coupling_eV": 1.07, "valence_top_at": "Γ", "conduction_bottom_at": "zone-boundary point k = (0, 0.5, 1)", "valence_spin_splitting_meV": 0, "valence_spin_splitting_coefficient_α_eV_Å": 0, "conduction_spin_splitting_meV": 0, "conduction_spin_splitting_coefficient_α_eV_Å": 0}, "structure": {"cell": {"a": 4.834, "c": 22.855}, "sites": [["Na", "3a", 0, 0, 0], ["Ac", "3b", 0, 0, 0.5], ["Po", "6c", 0, 0, 0.2521]], "relaxed_in": "r²SCAN+rVV10", "starting_structure": "a guess, made by putting other elements into a structure that learned potentials had estimated from like compounds, and scaling its cell"}, "ground_state": {"method": "r²SCAN+rVV10", "program": "dft", "energy_above_hull_meV_per_atom": 0, "magnetic_order": "none"}, "notes_on_the_results": {"notes": ["Without the coupling, the valence edge at Γ has three levels within 144 meV. With it, the second pair of levels there lies 84 meV lower than the first, and the third 1.54 eV lower. The closest fit to one threefold level has a split-off energy of 1.50 eV. That doesn't count as a value, since without the coupling another level lies 1.27 eV lower, and the coupling here may be strong enough to mingle the two.", "Without the coupling, the conduction edge isn't a threefold level that lies clear of the other bands, so it gets no split-off energy.", "The remaining notes are on the crystal's structure and ground state.", "The crystal's relaxation moved far from the starting structure."]}, "run_times": {"this_property": ["r²SCAN single point, 2 runs (4 atoms): 5 s (64 k-points) and 11 s (256 k-points) on 4 vCPUs (Intel Xeon).", "r²SCAN single point with band energies, 4 runs (4 atoms, 64 k-points): from 4 s (bands at 4 k-points) to 10 s (bands at 48 k-points) on 4 vCPUs, summing to 25 s.", "r²SCAN+SOC single point with band energies (4 atoms, 64 k-points, with a search for the band edges over many further k-points): 34 s on 16 vCPUs (AMD EPYC).", "Together these used 12 vCPU-minutes."]}}